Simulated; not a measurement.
{"material": "amorphous SiO₂/largely crystalline HfO₂ with an oxide layer of 50% Na and 50% Ti", "family": "dipole layers between amorphous silica and largely crystalline hafnia", "design": {"dopant": "Ti", "codopant": "Na", "share": 50}, "added_cations_1e14_per_cm2": {"Na": 3.63, "Ti": 3.63}, "method": "Learned potentials made this structure. NEP89 quenched the two films, and PET-MAD relaxed them, and then, with every mass set to 25 u, melted the middle of the stack at 5000 K, held it at 3200 K for 4.5 ps, cooled it to 1400 K in 9 ps and then to 100 K, and relaxed it. r²SCAN at 500 eV (PAW, Γ point, dipole correction) then relaxed it for up to 12 steps, towards 0.12 eV/Å. Atoms tagged 0 stayed where the potentials put them, and those tagged 2 moved as one body. The undoped stacks' and crystalline oxides' values were calculated beforehand in the DFT code, with the same PAW files. A threshold shift is the vacuum step of a blank, which is the same stack with a layer of HfO₂, less this stack's.", "check_against_measurements": "This method missed its check: for six elements, differences between mean shifts were 0.32 V off, where 0.25 was allowed and predicting no change gives 0.44. That supports a large change's direction, and not its size. The other quantities are unchecked. No measured shift was compared for Na. Measured with Ti alone, in other stacks: about +0.25 V for 1 nm of its oxide (Maeng et al., Applied Physics Letters 96, 082905, 2010).", "limits": "There is no silicon channel, gate metal or fixed charge, and the layer was put at the interface by hand. The potentials have no explicit long-range electrostatics. PET-MAD's energies favour large dipoles more than r²SCAN's do, so it probably exaggerates differences between layers. The slab's free faces can set its gap. The melt's height is fixed by an assumed volume for each oxide, which the added thickness mostly repeats.", "note": "This is one small glass. Its step scatters from glass to glass by 0.6 to 1.2 V, depending on the layer, so only the mean of many is a prediction. A state's shares are as the DFT code divides it among the atoms, and another division would give other shares.", "zero_of_the_shifts": "The blank only adds HfO₂ to HfO₂, which should shift nothing, yet its vacuum step lies 0.26 ± 0.05 V from that of the stack with no layer, for an unknown cause. So the zero of these shifts is unsure by about that much, and those from the blank were mostly more negative than the measured ones.", "threshold_shift_of_all_cells_V": {"mean": -0.97, "standard_error": 0.075, "cells": 127, "mean_from_the_stack_with_no_layer": -0.704}, "r2SCAN": {"vacuum_step_hafnia_less_silica_eV": 0.606, "slab_gap_eV": 3.572, "highest_filled_state_shares": {"O": 0.93, "Si": 0.01, "Hf": 0.02, "Ti": 0.04, "Na": 0.01}, "lowest_empty_state_shares": {"O": 0.22, "Si": 0.01, "Hf": 0.02, "Ti": 0.75, "Na": 0.0}, "threshold_shift_V": -1.153, "largest_force_left_eV_per_angstrom": 0.087, "dopants": {"Na": {"effective_coordination_number": 4.22, "oxygen_bond_angstrom": 2.407, "share_of_its_oxygens_on_Si": 0.33, "share_of_its_oxygens_on_Hf": 0.61}, "Ti": {"effective_coordination_number": 3.89, "oxygen_bond_angstrom": 1.831, "share_of_its_oxygens_on_Si": 0.2, "share_of_its_oxygens_on_Hf": 0.67}}, "Si_O_Si_bridges": 44, "oxygens_on_one_Si": 8, "O_O_bonds": 0}, "structure_from_the_learned_potentials": {"cell_angstrom": [10.5, 10.5, 29.0], "elements": "O O Si Si O O O O O Si O O O Si Si Si O O Si O Si O O Si O Si O Si O O O O O O O Si Si O Si O Si Si Si O O O Si Si O Si O O O O Si O O Si O O O O O O Si O O O O O Si O Hf O O O O Hf Hf Hf O O O O O Hf O Hf O Hf O O O O Hf Hf O O Hf O O O Hf Hf Hf O O O O Hf O O Hf O O Hf Hf O O O O O O O O Hf O Hf O O O O Hf O O O Hf Hf O Hf O O Hf O O Ti O Na Ti O O O O Ti Ti O Na O O Na O Na", "tags": "010111000101001111101011001110110110000000100001010000011011101101010011221212221111212121112222121211121222112221121122122111121112122122211212111111111111111111", "positions_angstrom": [[4.548, 9.423, 6.536], [9.938, 3.542, 9.547], [1.286, 8.733, 9.145], [0.575, 2.435, 10.056], [3.488, 3.488, 15.787], [3.934, 1.836, 11.384], [8.358, 1.677, 8.706], [8.595, 7.397, 7.999], [8.01, 4.345, 7.811], [4.09, 6.166, 10.542], [7.079, 8.586, 6.046], [0.117, 1.289, 11.057], [4.397, 6.359, 8.923], [4.321, 5.8, 7.426], [4.795, 9.205, 11.004], [3.657, 0.804, 12.646], [8.902, 9.078, 10.083], [7.45, 3.936, 12.182], [8.088, 6.822, 12.229], [0.946, 1.65, 8.688], [9.273, 7.584, 9.498], [2.76, 8.645, 8.457], [5.99, 1.462, 9.933], [3.875, 4.402, 14.451], [8.089, 6.135, 5.82], [7.242, 4.876, 6.467], [6.36, 9.101, 10.617], [4.366, 1.339, 9.9], [4.1, 10.224, 9.908], [6.336, 0.711, 5.564], [4.204, 7.698, 11.064], [2.56, 5.679, 10.949], [6.229, 2.314, 7.603], [4.576, 9.956, 12.435], [2.807, 4.183, 13.194], [0.662, 1.818, 7.077], [0.393, 9.435, 6.47], [3.767, 2.085, 8.538], [6.037, 2.273, 6.006], [2.039, 2.406, 6.501], [8.977, 3.139, 8.275], [6.831, 1.205, 8.604], [0.81, 10.465, 11.725], [0.237, 0.528, 6.171], [6.647, 10.227, 7.983], [4.456, 2.57, 5.865], [3.451, 2.866, 7.12], [7.8, 9.439, 11.271], [1.895, 8.942, 6.028], [1.908, 4.435, 11.878], [9.952, 2.892, 6.992], [6.951, 3.549, 5.494], [3.434, 4.455, 7.403], [9.718, 8.455, 5.877], [8.378, 7.651, 6.412], [3.815, 1.387, 14.116], [1.813, 3.319, 10.62], [3.227, 8.516, 6.883], [10.252, 9.843, 12.742], [0.377, 4.538, 12.306], [2.098, 0.406, 12.549], [3.613, 6.975, 6.556], [5.321, 4.169, 13.669], [5.003, 4.937, 11.097], [6.135, 9.835, 6.486], [8.698, 6.595, 10.662], [0.512, 7.299, 9.321], [8.047, 8.411, 12.505], [0.296, 9.447, 8.083], [5.799, 5.492, 6.86], [6.072, 4.77, 12.356], [1.327, 9.462, 10.556], [1.542, 0.188, 21.976], [5.377, 8.943, 21.497], [1.348, 7.203, 19.889], [0.173, 0.192, 23.449], [9.375, 7.114, 19.12], [9.379, 1.938, 23.076], [1.541, 7.188, 21.975], [9.379, 8.937, 23.079], [4.441, 3.331, 18.761], [8.84, 3.782, 15.193], [3.649, 5.634, 18.962], [6.191, 5.409, 17.382], [5.422, 7.191, 23.455], [2.36, 1.665, 15.527], [8.234, 0.188, 23.505], [5.606, 5.31, 19.28], [2.654, 1.938, 21.692], [0.015, 5.512, 19.376], [4.558, 0.526, 18.576], [3.999, 5.891, 15.024], [0.174, 7.191, 23.45], [8.233, 3.689, 23.503], [4.126, 8.937, 23.08], [6.79, 7.189, 21.981], [2.699, 10.302, 16.336], [0.126, 5.444, 21.492], [2.721, 10.482, 18.37], [7.902, 1.939, 21.693], [9.549, 2.063, 13.461], [6.682, 9.405, 17.581], [5.834, 1.942, 19.278], [1.541, 3.689, 21.976], [5.6, 9.041, 19.217], [8.233, 7.188, 23.506], [5.422, 0.19, 23.454], [7.902, 5.44, 21.692], [8.355, 0.43, 15.266], [9.14, 4.116, 13.252], [7.904, 8.938, 21.693], [5.422, 3.69, 23.455], [4.126, 5.438, 23.081], [9.521, 3.793, 19.141], [1.505, 3.626, 19.747], [4.127, 1.937, 23.082], [8.15, 0.214, 17.39], [6.298, 7.188, 19.776], [0.127, 8.943, 21.493], [5.376, 5.443, 21.498], [1.385, 8.831, 17.9], [0.173, 3.69, 23.448], [2.981, 3.689, 23.503], [2.016, 1.96, 17.712], [0.932, 3.113, 15.403], [10.472, 2.004, 19.226], [6.723, 3.745, 19.889], [6.791, 0.188, 21.982], [3.57, 8.792, 19.26], [6.634, 0.134, 19.954], [6.494, 7.521, 15.293], [2.982, 0.188, 23.504], [2.686, 7.221, 18.252], [0.126, 1.943, 21.49], [2.655, 8.939, 21.689], [1.32, 0.293, 19.796], [9.378, 5.438, 23.078], [6.79, 3.689, 21.981], [5.375, 1.944, 21.497], [2.688, 3.894, 18.086], [9.612, 9.237, 17.18], [2.981, 7.188, 23.502], [10.282, 8.874, 19.239], [2.654, 5.439, 21.691], [4.339, 7.69, 17.143], [8.94, 0.4, 13.504], [0.567, 0.632, 15.163], [8.81, 7.487, 15.356], [5.386, 6.556, 16.127], [7.009, 1.836, 17.733], [8.947, 6.117, 13.366], [9.711, 1.842, 17.31], [9.29, 0.229, 19.258], [9.898, 2.262, 15.513], [0.715, 9.444, 16.109], [1.371, 5.548, 17.796], [1.267, 5.198, 9.039], [7.836, 0.37, 11.999], [0.625, 8.13, 15.131], [7.926, 3.861, 17.373], [6.554, 6.332, 12.373], [5.204, 9.532, 15.703]]}, "structure_after_r2SCAN": {"cell_angstrom": [10.5, 10.5, 29.0], "elements": "O O Si Si O O O O O Si O O O Si Si Si O O Si O Si O O Si O Si O Si O O O O O O O Si Si O Si O Si Si Si O O O Si Si O Si O O O O Si O O Si O O O O O O Si O O O O O Si O Hf O O O O Hf Hf Hf O O O O O Hf O Hf O Hf O O O O Hf Hf O O Hf O O O Hf Hf Hf O O O O Hf O O Hf O O Hf Hf O O O O O O O O Hf O Hf O O O O Hf O O O Hf Hf O Hf O O Hf O O Ti O Na Ti O O O O Ti Ti O Na O O Na O Na", "tags": "010111000101001111101011001110110110000000100001010000011011101101010011221212221111212121112222121211121222112221121122122111121112122122211212111111111111111111", "positions_angstrom": [[4.548, 9.423, 6.536], [9.948, 3.528, 9.547], [1.286, 8.733, 9.145], [0.649, 2.482, 10.041], [3.742, 3.751, 15.593], [3.859, 1.842, 11.29], [8.358, 1.677, 8.706], [8.595, 7.397, 7.999], [8.01, 4.345, 7.811], [4.218, 6.217, 10.538], [7.079, 8.586, 6.046], [0.371, 1.343, 11.105], [4.397, 6.359, 8.923], [4.321, 5.8, 7.426], [4.925, 9.246, 10.958], [3.774, 0.83, 12.584], [8.989, 9.135, 10.022], [7.695, 4.057, 11.95], [8.136, 6.929, 12.224], [0.946, 1.65, 8.688], [9.29, 7.616, 9.485], [2.76, 8.645, 8.457], [5.993, 1.491, 9.928], [4.169, 4.468, 14.166], [8.089, 6.135, 5.82], [7.242, 4.876, 6.467], [6.467, 9.161, 10.506], [4.376, 1.33, 9.861], [4.161, 10.209, 9.857], [6.336, 0.711, 5.564], [4.36, 7.74, 11.062], [2.696, 5.761, 10.918], [6.229, 2.314, 7.603], [4.783, 10.052, 12.369], [2.997, 4.16, 13.03], [0.662, 1.818, 7.077], [0.393, 9.435, 6.47], [3.767, 2.085, 8.538], [6.037, 2.273, 6.006], [2.039, 2.406, 6.501], [8.977, 3.139, 8.275], [6.831, 1.205, 8.604], [0.946, 10.459, 11.756], [0.237, 0.528, 6.171], [6.647, 10.227, 7.983], [4.456, 2.57, 5.865], [3.451, 2.866, 7.12], [7.886, 9.529, 11.195], [1.895, 8.942, 6.028], [2.055, 4.499, 11.779], [9.952, 2.892, 6.992], [6.951, 3.549, 5.494], [3.434, 4.455, 7.403], [9.718, 8.455, 5.877], [8.378, 7.651, 6.412], [4.003, 1.574, 13.955], [1.884, 3.436, 10.48], [3.227, 8.516, 6.883], [10.313, 9.919, 12.733], [0.541, 4.683, 12.199], [2.281, 0.236, 12.578], [3.613, 6.975, 6.556], [5.551, 3.976, 13.412], [5.181, 4.985, 10.971], [6.135, 9.835, 6.486], [8.692, 6.658, 10.642], [0.512, 7.299, 9.321], [8.08, 8.517, 12.434], [0.296, 9.447, 8.083], [5.799, 5.492, 6.86], [6.27, 4.771, 12.196], [1.368, 9.457, 10.549], [2.102, 0.542, 21.613], [5.937, 9.296, 21.133], [1.824, 7.517, 19.519], [0.733, 0.546, 23.085], [9.824, 7.38, 18.823], [9.939, 2.292, 22.713], [2.101, 7.542, 21.611], [9.939, 9.29, 22.715], [4.901, 3.696, 18.425], [8.989, 3.956, 15.031], [4.097, 6.004, 18.517], [6.564, 5.819, 17.004], [5.982, 7.545, 23.092], [2.544, 1.954, 15.327], [8.794, 0.542, 23.141], [6.047, 5.69, 18.913], [3.214, 2.292, 21.329], [0.497, 5.798, 19.05], [4.95, 0.857, 18.54], [4.456, 6.002, 14.442], [0.734, 7.545, 23.086], [8.793, 4.043, 23.14], [4.686, 9.291, 22.716], [7.35, 7.542, 21.618], [3.016, 10.621, 16.073], [0.686, 5.798, 21.128], [3.184, 10.739, 18.074], [8.462, 2.292, 21.329], [9.704, 2.249, 13.272], [6.997, 9.648, 17.252], [6.274, 2.332, 18.961], [2.101, 4.042, 21.612], [6.062, 9.392, 18.958], [8.793, 7.541, 23.142], [5.982, 0.544, 23.09], [8.462, 5.793, 21.328], [8.574, 0.657, 15.118], [9.31, 4.291, 13.12], [8.464, 9.291, 21.329], [5.982, 4.044, 23.092], [4.686, 5.792, 22.718], [10.036, 4.071, 18.842], [2.018, 3.999, 19.432], [4.687, 2.291, 22.718], [8.485, 0.489, 17.387], [6.791, 7.533, 19.425], [0.687, 9.296, 21.129], [5.936, 5.797, 21.134], [1.766, 9.154, 17.624], [0.733, 4.043, 23.084], [3.541, 4.043, 23.14], [2.34, 2.271, 17.46], [1.102, 3.383, 15.142], [11.012, 2.298, 18.919], [7.21, 4.129, 19.498], [7.351, 0.541, 21.618], [4.103, 8.987, 18.704], [7.273, 0.501, 19.508], [6.813, 7.844, 14.893], [3.542, 0.542, 23.14], [3.041, 7.494, 17.726], [0.686, 2.297, 21.127], [3.215, 9.292, 21.325], [1.869, 0.613, 19.5], [9.938, 5.792, 22.714], [7.35, 4.043, 21.618], [5.935, 2.297, 21.134], [3.143, 4.224, 17.755], [9.939, 9.529, 16.942], [3.541, 7.542, 23.139], [10.75, 9.12, 18.997], [3.214, 5.792, 21.327], [4.408, 7.9, 16.352], [9.036, 0.609, 13.378], [0.823, 0.885, 14.938], [9.106, 7.783, 15.258], [5.701, 6.816, 15.64], [7.354, 2.15, 17.361], [9.095, 6.281, 13.311], [10.039, 2.062, 17.099], [9.846, 0.511, 19.058], [10.099, 2.472, 15.318], [1.025, 9.7, 15.875], [1.786, 5.817, 17.408], [1.315, 5.246, 9.06], [7.926, 0.484, 11.855], [1.01, 8.313, 14.978], [8.314, 4.201, 17.189], [6.642, 6.348, 12.397], [5.587, 9.797, 15.317]]}, "run_times": ["melt and quench of 2 cells with the learned potential PET-MAD, 64 runs (162 atoms): 1,758 to 5,861 s each on 4 vCPUs (AMD EPYC, Intel Xeon).", "r²SCAN relaxation, 127 runs (162 atoms): 90 to 885 s each on 16 vCPUs (AMD EPYC, Intel Xeon).", "HSE06 single point, 4 runs (162 atoms): 445 to 780 s each on 16 vCPUs (AMD EPYC, Intel Xeon)."]}